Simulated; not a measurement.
{"subject": "Segregation of H as an interstitial to the (114)[1-10] symmetric tilt boundary of MoSi2 (C11b)", "series": ["Guests as interstitials at the (114)[1-10] symmetric tilt boundary of MoSi2 (C11b), in which the guest changes", "H as an interstitial at the grain boundaries of MoSi2 (C11b), in which the boundary changes"], "method": "Plane-wave PAW r²SCAN, at a cutoff of 510 eV, with no spin–orbit coupling, zero-point energy or entropy. The periodic cell has 144 sites and one guest for every 0.81 nm² of the boundary, 9.1 Å from its images. Its size is fixed, and its second boundary, whose atoms are held, is 12.0 Å away. The learned potential PET-MAD proposed forms at the boundary from 66 starts. r²SCAN relaxed 6 of those forms, mostly the likeliest to be lowest. The perfect crystal, in a cell of 81 sites, was searched likewise. The potential also started the guest on the host's sites, with that atom pushed into a hole or onto the face, and in further holes. Forms that DFT found lower from those are included. Throughout, the perfect crystal included, the guest is an added atom. It may prefer another sort of site, which isn't compared here. A guest beside a vacancy wasn't tried, and a large one may lie lower there. Relaxations ran to 0.015 eV/Å, looser than the program's default, on 4 k-points with a Gaussian smearing of 0.25 eV. Each energy is a single point on 29 k-points, at a smearing of 0.15 eV, with a search for lower electronic states, extrapolated to no smearing. In those the program solves a few k-points and interpolates to the rest, which isn't its default, and the search's trials take a coarser mesh. The other cells' meshes are about as dense. The other methods are such single points on r²SCAN's lowest structures, scaled to their own volume of MoSi2: PBEsol (480 eV, lengths × 0.9978) and RPBE (480 eV, lengths × 1.0101). Neighbours are an element's atoms up to 1.25 times as far as its nearest. A segregation energy is a form's energy less that of the guest's lowest form in the perfect crystal, so a negative one means that the boundary binds it. The perfect crystal's lowest form was also relaxed in r²SCAN in a cell of 432 sites. That changes its lowest energy by -0.05 eV in r²SCAN, -0.05 eV in PBEsol and -0.05 eV in RPBE, and the segregation energies count from there. Whether the guest would dissolve or precipitate isn't tested.", "known_errors": "In our tests on 6 cases in conducting compounds, twice the area moved the lowest segregation energy by 0.03 eV on average (3% of the mean size, and at most 0.05 eV), and the change in the work of separation by 0.02 eV on average (2% of the mean size, and at most 0.03 eV). Harder searches on other potentials found a form over 0.05 eV lower, in the bulk or at the boundary, in 1 of 20 random cases, and on the faces in 1 of 20. The wider cells were of NiAl, RuAl and TiN, the searches were in those, ZrN and TaN, and neither had a silicide or an antisite. An added guest in a conducting compound has many forms. In MoSi2 and WSi2 a defect's energy can converge slowly with the cell's size. So a weak binding's sign may differ at a lower coverage. ", "lab_check": "Too few measurements could be compared to pass or fail our segregation energies in conducting compounds. Against the only one, a loosely measured free energy in NiAl, r²SCAN bound the guest too strongly, by 438% of the measured size.", "clean_boundary": {"method": "r²SCAN", "crystal": "C11b", "disorientation_deg": 81.73, "energy_J_m2": 1.927, "excess_volume_A": 0.18, "work_of_separation_J_m2": 3.55, "roomiest_hole_radius_A": 2.0, "roomiest_hole_radius_in_the_bulk_A": 1.73, "repeat_in_coincidence_cells": 1, "found_by": "A search of 1,201 trials on interatomic potentials, ranked by the learned PET-MAD, varied the grains' slide, the boundary's number of atoms and its repeat, at the crystal's composition. r²SCAN relaxed the lowest candidates, and this is the lowest of those that ended soundly, or the simplest that ties with it."}, "in_the_perfect_crystal": [{"form": "interstitial", "r²SCAN": {"nearest_site_of_the_clean_cell_A": 1.65, "guest_to_neighbours_A": {"Si": [1.8, 1.8], "Mo": [1.84, 1.84]}, "guest_Voronoi_volume_A3": 7.6, "largest_move_of_the_host_A": 0.15, "guest_Bader_charge_e": -0.62}}], "at_the_boundary": [{"form": "interstitial, 1.0 Å from the plane", "such_places_per_nm2": 3.69, "r²SCAN": {"nearest_site_of_the_clean_cell_A": 1.86, "guest_to_neighbours_A": {"Mo": [1.81, 1.9], "Si": [2.1, 2.18, 2.4, 2.47, 2.55]}, "guest_Voronoi_volume_A3": 9.6, "largest_move_of_the_host_A": 0.09, "guest_Bader_charge_e": -0.33, "segregation_energy_eV": -0.84}}, {"form": "interstitial, 0.3 Å from the plane", "such_places_per_nm2": 3.69, "r²SCAN": {"nearest_site_of_the_clean_cell_A": 1.87, "guest_to_neighbours_A": {"Mo": [1.89, 1.9, 1.92], "Si": [2.34, 2.35, 2.4, 2.57, 2.63]}, "guest_Voronoi_volume_A3": 9.3, "largest_move_of_the_host_A": 0.1, "guest_Bader_charge_e": -0.38, "segregation_energy_eV": -0.77}}, {"form": "interstitial, 1.2 Å from the plane", "such_places_per_nm2": 3.69, "r²SCAN": {"nearest_site_of_the_clean_cell_A": 1.79, "guest_to_neighbours_A": {"Mo": [1.85, 1.87], "Si": [1.87, 2.02]}, "guest_Voronoi_volume_A3": 9.4, "largest_move_of_the_host_A": 0.17, "guest_Bader_charge_e": -0.4, "segregation_energy_eV": -0.5}}, {"form": "interstitial, 0.4 Å from the plane", "such_places_per_nm2": 3.69, "r²SCAN": {"nearest_site_of_the_clean_cell_A": 1.65, "guest_to_neighbours_A": {"Si": [1.81, 1.86], "Mo": [1.85, 1.87]}, "guest_Voronoi_volume_A3": 9.7, "largest_move_of_the_host_A": 0.16, "guest_Bader_charge_e": -0.54, "segregation_energy_eV": -0.45}}, {"form": "interstitial, on the plane", "such_places_per_nm2": 3.69, "r²SCAN": {"nearest_site_of_the_clean_cell_A": 1.47, "guest_to_neighbours_A": {"Si": [1.61, 1.73]}, "guest_Voronoi_volume_A3": 10.0, "largest_move_of_the_host_A": 0.27, "guest_Bader_charge_e": -0.83, "segregation_energy_eV": -0.36}}], "lowest_form": {"segregation_energy_eV": {"r²SCAN": -0.84, "PBEsol": -0.85, "RPBE": -0.8}, "agreement": "The methods agree on the sign. In r²SCAN, PBEsol and RPBE the boundary binds the guest. They span 0.05 eV, or 6% of the largest."}, "cohesion": {"method": "The cell is parted at the weakest cut that was found for the clean boundary (others may be as weak) by 13 Å of vacuum, with a dipole correction, and relaxed. The change in the work of separation is the guest's energy on the faces less that in its lowest form at the boundary (Rice and Wang's measure), so a positive one strengthens it and a negative one embrittles it. This is ideal brittle parting, with no plasticity, and it matters only as far as the guest gathers there. r²SCAN relaxed 6 of the potential's forms on the faces.", "lab_check": "Too few measurements could be compared to pass or fail our changes to cohesion in conducting compounds. r²SCAN had the right sign for 0 of 2 guests that mechanical tests find to strengthen NiAl's boundaries, or for 2 of 2 with the guest left where the cut finds it. No other compound was checked.", "doubts": ["Some of these results are doubtful; see the notes after them."], "with_the_guest_in_its_lowest_form_on_or_just_under_either_face": {"form": "added, 0.5 Å beyond the outermost plane of a face", "r²SCAN": {"guest_to_neighbours_A": {"Si": [1.62], "Mo": [1.95]}, "largest_move_of_the_host_A": 0.29, "guest_Bader_charge_e": -0.64, "change_in_work_function_eV": -0.11, "segregation_energy_eV": -1.77}, "change_in_work_of_separation_eV_per_guest": {"r²SCAN": -0.93, "PBEsol": -0.73, "RPBE": -0.83}, "at_this_coverage": {"r²SCAN": {"J_m2": -0.18, "percent_of_the_clean_work": -5.2}}, "agreement": "The methods agree on the sign. In r²SCAN, PBEsol and RPBE it lowers the work of separation of the boundary. They span 0.20 eV, or 22% of the largest."}, "with_the_guest_left_where_that_cut_finds_it": {"form": "added, in the outermost plane of a face that ends in Mo and Si", "r²SCAN": {"guest_to_neighbours_A": {"Si": [1.55]}, "largest_move_of_the_host_A": 0.76, "guest_Bader_charge_e": -0.68, "change_in_work_function_eV": 0.02, "segregation_energy_eV": -1.22}, "change_in_work_of_separation_eV_per_guest": {"r²SCAN": -0.38, "PBEsol": -0.17, "RPBE": -0.3}, "at_this_coverage": {"r²SCAN": {"J_m2": -0.07, "percent_of_the_clean_work": -2.1}}, "agreement": "The methods agree on the sign. In r²SCAN, PBEsol and RPBE it lowers the work of this parting, which isn't the easiest. They span 0.21 eV, or 55% of the largest."}, "notes_on_the_results": {"doubts": ["Relaxed again without the guest, the host of the lowest form on the faces ends in another form, 0.26 eV below the clean parted cell in r²SCAN. The guest's energies there count from that host. If it takes that form only once the guest has gone, they're too high by as much.", "In r²SCAN, on the faces, the cell without the guest is magnetic, which may be an artefact.", "So its faces are metastable, and the value of a guest that disturbs them is unsure by up to about 0.4 eV."]}}, "structure": {"about": "The lowest form at the boundary, relaxed in r²SCAN, in Å, from the guest outwards. The boundary is normal to z.", "cell": [[6.792, -5.982, 0.0], [6.792, 5.982, 0.0], [0.0, 0.0, 24.034]], "atoms": "H 0.00 0.00 0.00; Mo -1.37 1.19 -0.14; Mo 0.81 -0.57 -1.62; Si 0.26 0.55 2.01; Si -1.45 -1.46 -0.73; Si 0.86 1.98 -1.03; Si 0.65 -2.37 0.25; Si 2.13 -0.57 1.27; Si -2.45 -0.57 1.21; Si -1.44 0.31 -2.58; Mo 3.12 1.18 -0.15; Mo 0.56 3.02 1.47; Si 0.44 -2.18 2.63; Si 3.12 -1.38 -0.69; Mo -1.68 -2.96 1.45; Mo -1.89 1.28 3.04; Si -1.43 2.84 -2.13; Si 0.83 1.16 -3.58; Si 0.84 -3.14 -2.14; Si -1.63 3.62 0.25; Si 3.10 0.30 -2.58; Mo -3.70 -0.57 -1.63; Mo -1.43 -2.29 -3.09; Si -1.82 -1.28 3.53; Mo 2.64 1.28 3.06; Si -3.71 1.94 -1.02; Mo 2.85 -2.97 1.47; Si 0.83 -1.42 -4.05; Si -1.43 -4.06 -1.02; Mo 0.42 -0.44 4.50; Si 0.41 2.12 4.00; Si -3.91 -2.37 0.25; Si 2.72 -1.29 3.55; Si 3.10 2.84 -2.14; Si 0.86 4.61 -0.70; Si -4.30 0.54 1.97; Mo 0.86 -4.79 -0.14; Mo 0.83 3.70 -3.08; Mo 3.09 -2.28 -3.08; Si -1.83 3.79 2.63; Si 4.76 0.55 1.96; Mo -1.43 2.00 -4.57; Si -3.70 1.16 -3.57; Si -1.43 -0.57 -5.07; Si -4.10 -2.20 2.64; Si -0.16 5.42 1.24; Mo 0.37 -4.70 3.04; Mo 5.35 -0.58 -1.64; Si -3.70 -1.41 -4.04; Si -1.85 0.41 5.47; Si -1.86 -3.87 3.99; Mo 3.10 2.00 -4.57; Si 0.41 -3.01 5.03; Si 0.45 4.70 3.54; Si 3.09 -0.57 -5.07; Mo -4.11 -0.44 4.49; Mo 0.83 0.29 -6.05; Si 2.68 0.41 5.48; Si -4.12 2.11 3.99; Mo 0.83 -3.98 -4.57; Si -1.85 2.96 5.03; Si -1.43 4.57 -4.04; Si 0.83 2.84 -5.54; Si 2.68 2.97 5.03; Si -5.97 0.31 -2.57; Si -1.43 -3.14 -5.54; Si 5.36 1.15 -3.58; Mo -1.86 -2.15 5.97; Si 0.41 1.28 6.49; Mo 4.95 -0.44 4.49; Mo 2.67 -2.15 5.97; Si 0.82 -2.28 -6.56; Si 3.09 -3.14 -5.54; Si 0.41 -1.30 6.96; Mo -3.69 0.29 -6.05; Mo 0.41 3.83 5.97; Si -1.43 1.16 -6.99; Si -1.44 3.71 -6.55; Si 3.09 1.15 -6.99; Si -4.12 1.28 6.49; Mo -1.44 -1.42 -7.53; Si 0.42 -5.57 5.47; Si -5.96 -0.57 -5.07; Si -3.70 -2.27 -6.55; Mo -1.86 2.12 7.45; Mo 5.36 0.28 -6.05; Si -4.12 -1.30 6.96; Mo 2.67 2.12 7.45; Si -1.86 -0.45 7.98; Si 4.94 1.28 6.49; Mo 3.09 -1.42 -7.53; Si 0.84 2.01 -8.04; Mo 0.41 -3.86 7.45; Si 2.67 -0.45 7.98; Si 0.83 -4.83 -6.99; Si 0.79 -0.58 -8.49; Si 4.94 -1.30 6.96; Mo 0.82 4.56 -7.53; Mo 0.41 0.42 8.94; Si 0.41 2.96 8.45; Si -3.69 2.01 -8.04; Si -1.43 -3.97 -8.04; Si -1.86 -3.02 8.45; Si -3.74 -0.58 -8.48; Si 2.67 -3.02 8.45; Si -1.46 0.33 -9.39; Mo -1.40 2.84 -8.98; Mo 0.87 -3.14 -8.98; Si 0.41 -2.17 9.45; Si 0.41 5.53 7.98; Mo -4.12 0.42 8.94; Si 3.07 0.33 -9.39; Mo 3.13 2.84 -8.98; Si 5.32 -0.58 -8.49; Si -1.86 1.28 9.89; Mo 4.94 0.42 8.94; Si 2.67 1.28 9.89; Si -1.85 3.81 9.45; Si -1.26 -2.40 -10.06; Si -4.12 -2.17 9.45; Mo 0.67 1.11 -10.55; Mo -1.84 -1.29 10.39; Si 1.01 3.58 -10.06; Mo 2.68 -1.29 10.39; Si 3.27 -2.40 -10.06; Si 0.40 -4.70 9.89; Si 1.42 -1.29 -10.80; Si -5.99 0.33 -9.39; Si 0.41 2.18 11.00; Mo -3.85 1.11 -10.55; Si -3.11 -1.29 -10.80; Si 0.38 -0.48 11.31; Mo 0.42 4.69 10.39; Si -1.86 -3.80 11.00; Si -0.84 4.69 -10.80; Mo 5.20 1.11 -10.55; Si -1.64 0.50 -11.77; Si -4.12 2.18 11.00; Si -4.15 -0.48 11.31; Si 2.88 0.50 -11.77; Mo 0.38 -3.06 11.88; Si 4.91 -0.48 11.31; Mo -1.88 2.92 11.88; Mo 2.65 2.92 11.88; Si -6.17 0.50 -11.77"}, "run_times": ["relaxations with the learned potential PET-MAD, which propose the guest's sites, 4 runs (81 to 144 atoms): 61 to 498 s each on 16 vCPUs (AMD EPYC, Intel Xeon).", "r²SCAN relaxation, 14 runs (81 to 145 atoms): 67 to 295 s each on 8 vCPUs (AMD EPYC).", "r²SCAN single point, with a search for lower electronic states, in the DFT code, 4 runs (81 to 82 atoms): 295 to 420 s each on 8 vCPUs (AMD EPYC).", "PBEsol stresses of the perfect crystal, for its lattice, in the DFT code (3 atoms): 20 s on 16 vCPUs (AMD EPYC).", "PBEsol single point, with a search for lower electronic states, in the DFT code, 4 runs (81 to 82 atoms): 134 to 259 s each on 8 vCPUs (AMD EPYC, Intel Xeon).", "RPBE stresses of the perfect crystal, for its lattice, in the DFT code (3 atoms): 19 s on 16 vCPUs (AMD EPYC).", "RPBE single point, with a search for lower electronic states, in the DFT code, 4 runs (81 to 82 atoms): 167 to 208 s each on 8 vCPUs (AMD EPYC, Intel Xeon).", "r²SCAN single point, with a search for lower electronic states, in the DFT code, 8 runs (144 to 145 atoms): 24 to 75 s each on one H200.", "PBEsol single point, with a search for lower electronic states, in the DFT code, 4 runs (144 to 145 atoms): 18 to 38 s each on one H200.", "RPBE single point, with a search for lower electronic states, in the DFT code, 4 runs (144 to 145 atoms): 23 to 84 s each on one H200.", "r²SCAN relaxation, 5 runs (144 to 145 atoms): 20 to 93 s each on one H200.", "r²SCAN relaxation, 4 runs (144 to 145 atoms): 715 to 987 s each on 16 vCPUs (AMD EPYC, Intel Xeon).", "r²SCAN relaxation, 4 runs (144 to 433 atoms): 17 to 34 s each on one H100.", "r²SCAN single point, with a search for lower electronic states, in the DFT code, 4 runs (144 to 433 atoms): 56 to 74 s each on one H100.", "PBEsol single point, with a search for lower electronic states, in the DFT code, 4 runs (144 to 433 atoms): 26 to 41 s each on one H100.", "RPBE single point, with a search for lower electronic states, in the DFT code, 4 runs (144 to 433 atoms): 25 to 52 s each on one H100.", "rev-vdW-DF2 stresses of the perfect crystal, for its lattice, in the DFT code (3 atoms): 36 s on 16 vCPUs (Intel Xeon).", "rev-vdW-DF2 single point, with a search for lower electronic states, in the DFT code, 2 runs (81 to 82 atoms): 142 to 155 s each on 8 vCPUs (AMD EPYC).", "rev-vdW-DF2 single point, with a search for lower electronic states, in the DFT code, 2 runs (432 to 433 atoms): 31 to 55 s each on one H100."]}